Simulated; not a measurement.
{"formula": "Ca2CuZn2P3", "space_group": "P6_3/mmc", "property": "point defect", "of": {"defect": "Al on Zn's site"}, "method": {"name": "DD-RSH-CAM supercell at one k-point, with the atoms held where r²SCAN left them after a search in PBEsol, and corrected for its size", "program": "VASP 6.6.1, with our DFT code for the band gap and the permittivities, and pydefect 0.10.1 for the correction", "known_error": "Seventeen donors' levels were 0.19 eV from measured ones on average, but the six deeper than 0.1 eV were 0.4 off and the worst 1.7."}, "notes": ["Charges from +1 to −1 were calculated, in a supercell of 112 atoms whose images lie 10.6 Å apart. There, at one mean-value k-point, away from Γ, VASP relaxed ten defect structures with PBEsol, and then, with r²SCAN, the best at each charge that the defect held. A relaxation stops, often at its first step in the second functional, once it is predicted to gain under 4 meV more in the first or 8 meV in the second, and that gain is counted. One that runs out of steps may have up to 50 meV left. The size correction (after Kumagai and Oba) uses a static permittivity of 16 to 20 by axis.", "Only the nearest neighbours are listed, so longer bonds may be left out.", "A shallow level's depth isn't the hybrid's own, since the model takes its mass and permittivity from the study in r²SCAN."], "caution": "Some of these results are doubtful; see the notes after them.", "structure": {"cell": {"a": 4.015, "c": 21.465}, "sites": [["Ca", "4e", 0, 0, 0.1586], ["Cu", "2c", "1/3", "2/3", 0.25], ["Zn", "4f", "1/3", "2/3", 0.5424], ["P", "2d", "1/3", "2/3", 0.75], ["P", "4f", "1/3", "2/3", 0.0749]], "relaxed_in": "r²SCAN", "starting_structure": "a measured one from the Crystallography Open Database"}, "values": {"host_band_gap_eV": 0.94, "stable_charges": [1, 0], "transition_levels": [{"charges": "+1/0", "above_valence_band_eV": 0.92, "below_conduction_band_eV": 0.02, "kind": "shallow donor"}]}, "ground_state": {"method": "r²SCAN", "program": "our DFT code", "energy_above_hull_meV_per_atom": 0, "magnetic_order": "none"}, "notes_on_the_results": {"notes": ["VASP then ran DD-RSH-CAM on two of the defect's structures and on the perfect cell, with the atoms held. Those are the states that were stable in r²SCAN or might become so, and the hybrid hasn't tested any other charge. The valence-band top is the perfect cell's highest level, moved by r²SCAN's step from its k-point to the true top, and the gap of 0.9 eV is DD-RSH-CAM's by our DFT code. DD-RSH-CAM's share of exact exchange falls from 100% at short range to 10% at long range, which is the inverse of the crystal's electronic permittivity, and is half way between at 0.4 Å. In our tests DD-RSH-CAM gives Cu₂O its measured gap, but makes those of CuCl, CuBr and CuI 0.5 to 0.8 eV too wide.", "As the Fermi level rises through the gap, the defect's charge goes from +1 to 0. (+1/0) is shallow: no deeper state of its electron was found, and a hydrogen-like model with a calculated band mass of 0.5 free-electron masses binds it by roughly 0.022 eV. No negative state was found to be stable in the gap.", "Counting from the valence-band top, the study from r²SCAN's energies, in HSE06's gap of 0.9 eV, has (+1/0) shallow, about 0.022 eV from the conduction-band bottom by a hydrogen-like model.", "At a charge of +1, it has 4 P at 2.38 Å and 3 Zn at 2.96 to 2.99 Å, where Zn had 4 P at 2.42 to 2.52 Å and 3 Zn at 2.95 Å.", "At a charge of −1 the extra electrons spread widely from each of the search's usual starting structures that settled in PBEsol, whose conduction band lies too low. So four distorted starting structures were relaxed again at a k-point where that band lies 0.15 eV higher. None gave a settled structure with those electrons localised in the gap. A DX centre isn't ruled out.", "The remaining notes are on the crystal's structure and ground state.", "In r²SCAN, a gap as narrow as this crystal's is often half the real one, or less."]}, "run_times": {"this_property": ["Our DFT code, r²SCAN DFPT permittivity and Born charges with their ground state (16 atoms, 162 k-points, further k-points of its own for the field's response): 88 s on 16 vCPUs (AMD EPYC).", "Our DFT code, RPA@r²SCAN dielectric matrix at one q-point with its ground state (16 atoms, 4 k-points, 1,250 empty bands, 150 eV screening cutoff): 32 s on 16 vCPUs (AMD EPYC).", "Our DFT code, DD-RSH-CAM single point (16 atoms, 98 k-points): 2.0 min on 16 vCPUs (AMD EPYC).", "Our DFT code, DD-RSH-CAM's screened stand-in single point with band energies (16 atoms, 98 k-points, bands at 1 k-point): 2.9 min on 16 vCPUs (AMD EPYC).", "Our DFT code, r²SCAN single point (16 atoms, 72 k-points): 12 s on 4 vCPUs (AMD EPYC).", "Our DFT code, HSE06 single point with band energies (16 atoms, 98 k-points, bands at 1 k-point): 2.2 min on 16 vCPUs (AMD EPYC).", "Our DFT code, r²SCAN single point with band energies (16 atoms, 98 k-points, bands at 4 k-points): 12 s on 4 vCPUs (AMD EPYC).", "Our DFT code, r²SCAN DFPT Γ-point phonons, permittivity and Born charges with their ground state (16 atoms, 162 k-points, further k-points of its own for the field's response): 1.8 min on 16 vCPUs (AMD EPYC).", "pydefect, finite-size charge corrections, 10 runs: 2 to 4 s each on 4 vCPUs, summing to 26 s.", "Its runs, timed or not, include those on the perfect crystal, and the semilocal search for the defect's structures."]}}